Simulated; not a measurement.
{"material": "amorphous Si₇₆B₂₄ oxide", "family": "silicate glasses and oxynitrides", "design": {"base": "Si", "second": "B", "second_percent": 24, "third": null, "third_percent": 0, "fourth": null, "fourth_percent": 0, "nitrogen": 0}, "nominal_atomic_percent": {"B": 8.33, "O": 65.28, "Si": 26.39}, "method": "The learned potential PET-MAD-S 1.6 cooled 6 melts of about 98 atoms (starting temperature 4500 K) at 120 K/ps, with its pressure corrected to DFT's, to 45% of their starting temperature, and then to 300 K in a few ps. r²SCAN+rVV10 then relaxed each glass's atoms and volume at 0 K. Springs kept the hot anions from pairing. So fast a quench leaves more disorder than a real glass has, and the composition may really crystallise or unmix. VASP then calculated the cells in r²SCAN+rVV10 at one k-point, without spin. A cell counts as relaxed if no force is over 0.15 eV/Å. A learned potential proposes how the ions follow a strain or a field, and directions in which it slides are pinned. That can leave one cell's modulus a fifth too high. The moduli are Voigt's averages, an upper bound. Neighbours are counted within 1.32 times the cation's usual distance to its three nearest anions, and their means are over the cations. The mean bond length averages each kind of bond's median. The formation energy is from the elements' crystals and molecules, whose runs had their own cutoff and k-meshes, with no correction. The electrons' responses are plain r²SCAN's. The spectrum is of independent electrons on a finer mesh, with the empty bands raised by HSE06's shift. Tauc's line is fitted where α is 30,000 to 200,000 per cm, and no gap is given where it ends well below the cells' lowest transitions. The index is at 633 nm, from ε∞ in a finite field, with that spectrum's dispersion.", "check_against_measurements": {"summary": "Against measurements on dense films and bulk glasses of oxides and oxynitrides, this method's mean error, and its root-mean-square error in a change, were: density 1% low and 5% (45 cases); Young's modulus 18% low and 21% (29 cases); index 1% high and 3% (34 cases); dielectric constant κ 3% low and 37% (76 cases); Tauc gap 13% low and 23% (31 cases, and 1 with no value). Over amorphous materials of all sorts, they were 1% high and 2% for 50 bond lengths, and 1% high and 13% for 53 coordination numbers. No formation energy or thermal conductivity was compared.", "properties": {"density": {"bar": "met", "least_change_taken_as_resolved": "12%"}, "Young's modulus": {"bar": "missed, with an error in a change of 21% (23% among films), against a bar of 11% and 64% for predicting no change", "least_change_taken_as_resolved": "26%"}, "refractive index": {"bar": "missed, with an error in a change of 4.1% among films, against a bar of 3.5% and 19% for predicting no change", "least_change_taken_as_resolved": "7%"}, "dielectric constant κ": {"bar": "missed, with an error in a change of 37% (45% among films), against a bar of 15% and 90% for predicting no change", "least_change_taken_as_resolved": "57%"}, "Tauc gap": {"bar": "missed, with an error in a change of 23%, against a bar of 9% and 39% for predicting no change", "least_change_taken_as_resolved": "26%"}, "mean bond length": {"bar": "missed, with an error in a change of 2.7% among films, against a bar of 2% and 22% for predicting no change", "least_change_taken_as_resolved": "4%"}, "mean coordination number": {"bar": "missed, with an error in a change of 13% (15% among films), against a bar of 10% and 69% for predicting no change", "least_change_taken_as_resolved": "17%"}}}, "density_g_per_cm3": {"mean": 2.165, "standard_error": 0.043, "cells": 6}, "youngs_modulus_gpa": {"mean": 59.355, "standard_error": 5.239, "cells": 6}, "refractive_index": {"mean": 1.467, "standard_error": 0.013, "cells": 4}, "static_dielectric_constant": {"mean": 3.742, "standard_error": 0.129, "cells": 4}, "tauc_gap_ev": {"mean": 8.233, "standard_error": 0.142, "cells": 4}, "mean_coordination": {"mean": 3.765, "standard_error": 0.008, "cells": 6}, "mean_bond_length_angstrom": {"mean": 1.573, "standard_error": 0.001, "cells": 6}, "formation_energy_ev_per_atom": {"mean": -2.867, "standard_error": 0.009, "cells": 6}, "reuss_lower_bound_on_youngs_modulus_gpa": 50.69, "neighbours": {"B": {"O": {"number": 3.0, "median_distance_angstrom": 1.368}}, "O": {"B": {"number": 0.375, "median_distance_angstrom": 1.368}, "Si": {"number": 1.625, "median_distance_angstrom": 1.62}}, "Si": {"O": {"number": 4.0, "median_distance_angstrom": 1.62}}}, "spectrum": {"note": "Near and below the gap it includes the defect states that so fast a quench leaves.", "photon_energy_ev": [7.2, 7.7, 8.2, 8.7, 9.2, 9.7, 10.2, 10.7, 11.2], "epsilon_2": [0.003, 0.012, 0.039, 0.106, 0.301, 0.723, 1.172, 1.448, 1.763]}, "notes_on_the_results": {"remarks": ["HSE06's highest filled and lowest empty levels at Γ, which may be a defect's, lie 7.46, 6.48, 7.41, 7.27 eV apart in the cells. It puts the six levels on each side of the gap 1.14 eV further apart, on average, than r²SCAN does.", "Tauc's line is fitted to the cells' mean r²SCAN spectrum of independent electrons, raised by that much, where α is 30,000 to 200,000 cm⁻¹. α first reaches 10,000 cm⁻¹ at 8.25 eV and 100,000 cm⁻¹ at 9.35 eV.", "The cells' own indices are 1.472, 1.488, 1.479, 1.430, and those cells' mean density is 2.174 g/cm³."]}, "run_times": ["melt and quench on the learned potential PET-MAD-S 1.6, 6 runs (98 atoms): 2,999 to 7,248 s each on 4 vCPUs (AMD EPYC, Intel Xeon).", "r²SCAN+rVV10 relaxation in VASP, 6 runs (98 atoms): 194 to 592 s each on 16 vCPUs (AMD EPYC, Intel Xeon).", "r²SCAN response to a field in VASP, 4 runs (98 atoms): 731 to 890 s each on 16 vCPUs (Intel Xeon).", "r²SCAN response to a field in VASP (again, by damped steps, as the Born charges had missed their sum rule), 2 runs (98 atoms): 1,344 to 1,503 s each on 16 vCPUs (AMD EPYC, Intel Xeon).", "r²SCAN+rVV10 force constants in VASP, 4 runs (98 atoms): 401 to 591 s each on 16 vCPUs (AMD EPYC, Intel Xeon).", "r²SCAN+rVV10 elastic constants in VASP, 6 runs (98 atoms): 582 to 1,104 s each on 16 vCPUs (AMD EPYC, Intel Xeon).", "HSE06 levels in VASP, 4 runs (98 atoms): 85 to 225 s each on 16 vCPUs (AMD EPYC).", "r²SCAN optical spectrum in VASP, 4 runs (98 atoms): 361 to 467 s each on 16 vCPUs (AMD EPYC, Intel Xeon)."]}